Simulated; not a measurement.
{"material": "amorphous SiO₂/largely crystalline HfO₂ with an oxide layer of Eu", "family": "dipole layers between amorphous silica and largely crystalline hafnia", "design": {"dopant": "Eu", "codopant": null, "share": 50}, "added_cations_1e14_per_cm2": {"Eu": 7.26}, "method": "Learned potentials made this structure. NEP89 quenched the two films, and PET-MAD relaxed them, and then, with every mass set to 25 u, melted the middle of the stack at 5000 K, held it at 3200 K for 4.5 ps, cooled it to 1400 K in 9 ps and then to 100 K, and relaxed it. r²SCAN in VASP at 420 eV (PAW, Γ point, dipole correction) then relaxed it for up to 12 steps, towards 0.12 eV/Å. Atoms tagged 0 stayed where the potentials put them, and those tagged 2 moved as one body. A threshold shift is the vacuum step of a blank, which is the same stack with a layer of HfO₂, less this stack's. The learned potential is poor for open 4f shells, so it melted Y in place of Eu, and only the DFT relaxation tells the two apart. There Eu is trivalent, with its 4f electrons held in the core, so their levels are left out of the gap. Our DFT code has no PAW file of Eu, Gd or Yb with 4f in the core, so VASP calculated these cells. The undoped ones are our DFT code's.", "check_against_measurements": "This method missed its check: for six elements, differences between mean shifts were 0.32 V off, where 0.25 was allowed and predicting no change gives 0.44. That supports a large change's direction, and not its size. The other quantities are unchecked. No measured shift was compared for Eu.", "limits": "There is no silicon channel, gate metal or fixed charge, and the layer was put at the interface by hand. The potentials have no explicit long-range electrostatics. PET-MAD's energies favour large dipoles more than r²SCAN's do, so it probably exaggerates differences between layers. The slab's free faces can set its gap. The melt's height is fixed by an assumed volume for each oxide, which the added thickness mostly repeats.", "note": "This is one small glass. Its step scatters from glass to glass by 0.6 to 1.2 V, depending on the layer, so only the mean of many is a prediction. A state's shares are of its weight inside VASP's PAW spheres, and another division would give other shares.", "zero_of_the_shifts": "The blank only adds HfO₂ to HfO₂, which should shift nothing, yet its vacuum step lies 0.26 ± 0.05 V from that of the stack with no layer, for an unknown cause. So the zero of these shifts is unsure by about that much, and those from the blank were mostly more negative than the measured ones.", "threshold_shift_of_all_cells_V": {"mean": -0.406, "standard_error": 0.071, "cells": 128, "mean_from_the_stack_with_no_layer": -0.141}, "r2SCAN": {"vacuum_step_hafnia_less_silica_eV": -0.83, "slab_gap_eV": 4.45, "highest_filled_state_shares": {"O": 0.87, "Si": 0.0, "Hf": 0.03, "Eu": 0.11}, "lowest_empty_state_shares": {"O": 0.18, "Si": 0.01, "Hf": 0.47, "Eu": 0.34}, "threshold_shift_V": -0.714, "largest_force_left_eV_per_angstrom": 0.329, "dopants": {"Eu": {"effective_coordination_number": 5.61, "oxygen_bond_angstrom": 2.316, "share_of_its_oxygens_on_Si": 0.39, "share_of_its_oxygens_on_Hf": 0.55}}, "Si_O_Si_bridges": 43, "oxygens_on_one_Si": 10, "O_O_bonds": 0}, "structure_from_the_learned_potentials": {"cell_angstrom": [10.5, 10.5, 29.0], "elements": "O Si Si Si O O O Si O O O O O O O Si O O Si Si O O Si O O Si O O Si O Si O Si O Si O O O Si O O O O O Si Si O O O Si O O O O Si O O Si O O O O O Si O Si O Si Si Si O O O O O Hf O Hf O O Hf Hf Hf Hf Hf O O O Hf O O O O Hf O Hf O O O O O O O O O O O O O Hf O Hf Hf O Hf Hf O O O O Hf Hf O O O Hf O O Hf O Hf Hf Hf O O O Hf O O O O Hf O O O O O O Eu O Eu Eu O O O Eu O Eu O Eu O Eu Eu O", "tags": "11101010011010101100010010001110100001111110111101101010100001010011101011112111111121212122222122121222122212212221111121112221112222112212212111111111111111111111", "positions_angstrom": [[3.841, 6.475, 11.404], [6.704, 9.079, 10.37], [4.768, 6.644, 14.954], [6.634, 8.382, 7.292], [5.753, 1.781, 12.561], [3.826, 2.789, 8.607], [8.127, 9.211, 11.116], [9.465, 2.589, 8.06], [0.504, 2.255, 7.596], [9.437, 4.588, 12.848], [1.671, 6.524, 9.759], [0.215, 10.23, 7.553], [5.998, 7.77, 10.988], [9.564, 5.928, 5.872], [5.734, 10.306, 10.785], [0.152, 10.073, 5.918], [0.142, 3.615, 10.708], [6.418, 2.187, 9.914], [8.408, 1.641, 5.623], [4.251, 2.934, 7.067], [5.741, 6.997, 7.294], [4.912, 7.554, 16.281], [5.97, 5.375, 7.215], [7.142, 5.053, 6.151], [7.919, 4.101, 10.787], [5.689, 0.572, 5.885], [8.088, 7.968, 6.749], [10.138, 7.206, 8.183], [0.068, 2.008, 10.572], [1.502, 5.897, 12.333], [6.577, 3.837, 9.976], [8.391, 1.663, 7.258], [3.802, 3.259, 10.141], [6.766, 9.087, 8.734], [2.854, 0.858, 5.931], [1.548, 0.157, 5.259], [4.211, 0.313, 5.215], [1.234, 1.146, 9.784], [0.112, 6.999, 9.72], [6.904, 3.088, 14.23], [5.122, 4.091, 10.717], [10.04, 9.605, 12.983], [2.648, 4.243, 10.605], [4.683, 4.481, 6.768], [9.397, 8.535, 11.916], [5.242, 6.882, 12.093], [6.149, 5.606, 12.497], [9.29, 1.941, 9.548], [3.076, 2.492, 6.006], [6.828, 1.502, 13.815], [9.608, 5.925, 10.379], [6.43, 4.784, 8.651], [10.462, 8.297, 10.693], [9.149, 4.119, 7.663], [9.437, 4.58, 11.252], [2.651, 0.53, 7.541], [4.998, 7.588, 13.591], [9.586, 7.378, 6.649], [9.504, 0.503, 5.224], [8.792, 3.213, 5.224], [6.974, 1.133, 5.034], [3.928, 1.83, 10.913], [6.045, 9.573, 6.379], [5.501, 1.356, 10.998], [5.433, 1.809, 6.922], [8.686, 4.574, 6.169], [10.494, 1.46, 12.067], [9.753, 0.672, 13.27], [2.397, 5.818, 11.039], [1.196, 0.878, 8.175], [6.221, 0.5, 14.878], [10.424, 8.464, 5.752], [8.336, 2.76, 20.229], [1.622, 2.218, 16.628], [1.425, 2.738, 20.243], [8.346, 6.722, 18.631], [10.121, 1.335, 22.15], [3.113, 4.226, 19.872], [4.894, 10.495, 20.202], [8.668, 4.737, 15.688], [4.856, 1.427, 18.815], [10.13, 4.226, 19.809], [10.145, 9.378, 19.807], [6.62, 9.365, 19.86], [6.621, 5.114, 23.539], [1.313, 8.025, 20.223], [4.872, 9.066, 23.903], [4.875, 2.752, 20.367], [4.872, 7.698, 22.433], [4.844, 5.323, 19.932], [3.116, 3.864, 21.953], [6.62, 6.582, 22.144], [10.124, 3.864, 21.956], [10.12, 5.113, 23.542], [3.118, 1.335, 22.148], [8.383, 1.545, 18.522], [4.868, 3.817, 23.904], [1.373, 9.063, 23.905], [6.611, 8.061, 18.285], [10.12, 6.583, 22.149], [3.292, 5.401, 17.823], [1.373, 3.816, 23.916], [1.37, 1.006, 23.966], [8.37, 1.009, 23.964], [1.336, 0.021, 19.998], [8.367, 6.261, 23.963], [6.628, 3.862, 21.956], [4.872, 1.007, 23.958], [4.917, 7.955, 20.245], [4.871, 2.448, 22.432], [6.628, 9.111, 21.95], [1.42, 1.523, 18.547], [1.37, 7.698, 22.43], [1.369, 6.26, 23.963], [8.371, 7.7, 22.431], [2.88, 3.84, 16.488], [8.23, 2.062, 16.617], [1.421, 5.257, 19.822], [9.928, 5.554, 18.232], [9.896, 8.171, 18.199], [10.121, 10.36, 23.536], [3.062, 9.341, 19.839], [0.974, 7.736, 15.933], [6.668, 5.488, 18.107], [3.122, 6.584, 22.148], [6.623, 10.363, 23.535], [10.123, 9.112, 21.949], [8.367, 10.481, 19.916], [6.594, 4.187, 19.875], [8.342, 7.955, 20.287], [1.37, 2.451, 22.439], [8.373, 2.452, 22.437], [3.12, 10.359, 23.535], [8.376, 3.818, 23.914], [8.217, 8.596, 15.826], [1.186, 4.615, 15.726], [3.12, 5.112, 23.54], [6.624, 1.334, 22.145], [10.186, 0.299, 18.038], [4.872, 6.26, 23.966], [8.374, 9.066, 23.906], [4.847, 6.826, 18.438], [3.12, 9.111, 21.948], [4.48, 3.251, 15.541], [8.179, 1.006, 13.102], [3.186, 0.34, 18.325], [6.465, 2.799, 18.388], [3.427, 5.744, 14.713], [1.177, 6.242, 14.374], [8.311, 5.305, 20.12], [7.993, 5.778, 13.907], [6.808, 3.816, 16.375], [3.202, 8.023, 18.347], [6.469, 0.235, 18.149], [5.96, 5.519, 15.041], [10.091, 3.005, 15.921], [10.128, 2.825, 18.341], [1.298, 6.823, 18.076], [3.308, 2.881, 18.358], [10.103, 9.401, 16.126], [10.25, 0.963, 14.768], [5.022, 3.935, 13.506], [6.369, 9.358, 16.266], [9.077, 7.316, 12.892]]}, "structure_after_r2SCAN": {"cell_angstrom": [10.5, 10.5, 29.0], "elements": "O Si Si Si O O O Si O O O O O O O Si O O Si Si O O Si O O Si O O Si O Si O Si O Si O O O Si O O O O O Si Si O O O Si O O O O Si O O Si O O O O O Si O Si O Si Si Si O O O O O Hf O Hf O O Hf Hf Hf Hf Hf O O O Hf O O O O Hf O Hf O O O O O O O O O O O O O Hf O Hf Hf O Hf Hf O O O O Hf Hf O O O Hf O O Hf O Hf Hf Hf O O O Hf O O O O Hf O O O O O O Eu O Eu Eu O O O Eu O Eu O Eu O Eu Eu O", "tags": "11101010011010101100010010001110100001111110111101101010100001010011101011112111111121212122222122121222122212212221111121112221112222112212212111111111111111111111", "positions_angstrom": [[3.718, 6.382, 11.311], [6.646, 9.062, 10.35], [4.401, 6.738, 14.834], [6.634, 8.382, 7.292], [5.686, 1.88, 12.475], [3.826, 2.789, 8.607], [8.033, 9.005, 11.16], [9.465, 2.589, 8.06], [0.504, 2.255, 7.596], [9.327, 4.812, 12.974], [1.569, 6.437, 9.708], [0.215, 10.23, 7.553], [5.72, 7.86, 10.865], [9.564, 5.928, 5.872], [5.806, 10.358, 10.781], [0.152, 10.073, 5.918], [0.023, 3.753, 10.771], [6.409, 2.231, 9.866], [8.408, 1.641, 5.623], [4.251, 2.934, 7.067], [5.741, 6.997, 7.294], [4.526, 7.684, 16.134], [5.97, 5.375, 7.215], [7.142, 5.053, 6.151], [7.836, 4.165, 10.877], [5.689, 0.572, 5.885], [8.088, 7.968, 6.749], [10.138, 7.206, 8.183], [0.099, 2.147, 10.568], [1.383, 5.779, 12.241], [6.55, 3.871, 9.992], [8.391, 1.663, 7.258], [3.764, 3.218, 10.129], [6.766, 9.087, 8.734], [2.854, 0.858, 5.931], [1.548, 0.157, 5.259], [4.211, 0.313, 5.215], [1.244, 1.244, 9.773], [0.048, 7.015, 9.726], [6.776, 3.226, 14.144], [5.063, 4.086, 10.707], [9.906, 9.814, 12.865], [2.564, 4.137, 10.584], [4.683, 4.481, 6.768], [9.439, 8.606, 11.888], [5.05, 6.958, 11.999], [6.067, 5.787, 12.415], [9.308, 1.998, 9.567], [3.076, 2.492, 6.006], [6.826, 1.674, 13.661], [9.47, 6.046, 10.446], [6.43, 4.784, 8.651], [10.478, 8.37, 10.644], [9.149, 4.119, 7.663], [9.325, 4.707, 11.366], [2.651, 0.53, 7.541], [4.665, 7.673, 13.46], [9.586, 7.378, 6.649], [9.504, 0.503, 5.224], [8.792, 3.213, 5.224], [6.974, 1.133, 5.034], [3.906, 1.773, 10.847], [6.045, 9.573, 6.379], [5.498, 1.388, 10.941], [5.433, 1.809, 6.922], [8.686, 4.574, 6.169], [10.647, 1.607, 12.073], [9.693, 0.885, 13.153], [2.287, 5.714, 10.97], [1.196, 0.878, 8.175], [6.347, 0.537, 14.649], [10.424, 8.464, 5.752], [8.074, 2.977, 20.075], [1.357, 2.462, 16.447], [1.15, 2.932, 20.066], [8.032, 6.898, 18.494], [9.821, 1.572, 21.962], [2.838, 4.413, 19.701], [4.596, 10.7, 20.036], [8.358, 5.063, 15.679], [4.561, 1.607, 18.658], [9.847, 4.435, 19.654], [9.856, 9.558, 19.608], [6.315, 9.568, 19.675], [6.321, 5.351, 23.35], [0.992, 8.254, 20.054], [4.572, 9.303, 23.715], [4.559, 2.962, 20.191], [4.572, 7.935, 22.244], [4.55, 5.531, 19.819], [2.816, 4.101, 21.764], [6.32, 6.819, 21.956], [9.824, 4.1, 21.767], [9.82, 5.35, 23.353], [2.818, 1.571, 21.959], [8.13, 1.747, 18.394], [4.568, 4.054, 23.715], [1.073, 9.3, 23.716], [6.317, 8.233, 18.115], [9.82, 6.819, 21.96], [3.102, 5.563, 17.677], [1.072, 4.053, 23.727], [1.07, 1.242, 23.777], [8.07, 1.246, 23.776], [1.031, 0.226, 19.801], [8.067, 6.498, 23.774], [6.328, 4.098, 21.767], [4.572, 1.244, 23.769], [4.639, 8.173, 20.079], [4.571, 2.685, 22.243], [6.328, 9.348, 21.761], [1.132, 1.723, 18.375], [1.07, 7.934, 22.242], [1.069, 6.496, 23.774], [8.071, 7.937, 22.242], [2.635, 4.046, 16.338], [7.971, 2.244, 16.495], [1.148, 5.426, 19.61], [9.594, 5.736, 18.117], [9.526, 8.365, 17.978], [9.82, 10.597, 23.347], [2.741, 9.542, 19.661], [0.673, 8.001, 15.692], [6.351, 5.676, 18.006], [2.822, 6.82, 21.96], [6.323, 10.6, 23.346], [9.823, 9.349, 21.76], [8.063, 10.673, 19.721], [6.297, 4.394, 19.732], [8.046, 8.169, 20.11], [1.07, 2.687, 22.251], [8.072, 2.689, 22.249], [2.82, 10.596, 23.346], [8.076, 4.054, 23.726], [7.829, 8.397, 15.478], [0.901, 5.016, 15.897], [2.819, 5.349, 23.351], [6.324, 1.571, 21.956], [9.902, 0.491, 17.888], [4.572, 6.496, 23.777], [8.074, 9.303, 23.717], [4.546, 7.006, 18.328], [2.82, 9.348, 21.759], [4.244, 3.364, 15.425], [8.173, 1.344, 12.818], [2.889, 0.535, 18.163], [6.208, 2.942, 18.305], [3.104, 5.788, 14.622], [0.708, 6.38, 14.158], [8.004, 5.506, 19.988], [7.735, 6.275, 14.026], [6.476, 3.982, 16.285], [2.911, 8.194, 18.214], [6.137, 0.391, 17.958], [5.643, 5.682, 14.922], [9.801, 3.287, 15.78], [9.854, 3.014, 18.196], [1.012, 6.917, 17.732], [3.032, 3.071, 18.178], [9.708, 9.551, 15.909], [10.022, 1.145, 14.688], [4.859, 4.037, 13.346], [6.03, 9.431, 16.081], [9.382, 7.432, 12.977]]}, "run_times": ["melt and quench of 2 cells with the learned potential PET-MAD, 64 runs (164 atoms): 2,331 to 5,099 s each on 4 vCPUs (AMD EPYC, Intel Xeon).", "r²SCAN relaxation in VASP, 128 runs (164 atoms): 930 to 4,250 s each on 16 vCPUs (AMD EPYC, Intel Xeon).", "HSE06 single point in VASP, 4 runs (164 atoms): 1,273 to 1,551 s each on 16 vCPUs (AMD EPYC)."]}